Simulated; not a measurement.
{"material": "NiSi₂ on 6H-SiC(0001)", "family": "contacts to silicon carbide", "design": {"semiconductor": "6H-SiC", "face": "(0001)", "contact": "NiSi2"}, "name": "NiSi₂ on 6H-SiC(0001)", "semiconductor": "6H-SiC", "semiconductor_face": "(0001)", "contact": "NiSi2", "contact_structure": "fluorite type", "contact_space_group": "Fm-3m", "spin": "none, so any magnetic order is left out", "terminating_element": null, "segregated_element": null, "method": "Periodic cells of alternating semiconductor and contact, each with two interfaces and its own orientation of the contact, which takes the strain. The learned potential PET-MAD chose each cell's endings and arrangement. Our DFT code then relaxed all but the semiconductor's middle in r²SCAN (PAW, 480 eV). A barrier joins r²SCAN's Fermi level to the bulk's HSE06 band edges through the electrostatic potential in that middle, with spin–orbit coupling in the valence edge. It is the named face's, and the interface energy is the mean of that face's and the opposite one's. The interface energy is against the bulk semiconductor and the strained contact, whose strain energy is the learned potential's, at the chemical potentials given, and against the pure element for any added atoms. A relaxation has settled once its forces are under 0.12 eV/Å and the next step promises under 0.03 eV, or once they are under 0.35 eV/Å and two steps have gained under 0.03 eV.", "check_against_measurements": {"summary": "This method failed its comparison with measurements on such contacts. Against 8 published barriers of cleanly laid or reacted contacts on bare 6H-SiC, it was 0.39 eV off (root mean square), and 0.18 eV too high on average. Seven more, on oxygen-covered 3C-SiC, were 0.71 eV too low. Over all 15, the difference between two contacts was 0.51 eV off, which is worse than the 0.41 eV of predicting none, and had the right sign in only 12 of 23 pairs that differ by 0.2 eV or more. Most compounds, and interface energies, are unchecked. The calculated gaps are 0.11 to 0.14 eV under the measured ones in Hara's thesis (Kyoto University). So these values are this method's, and aren't known to be a real contact's.", "properties": {}}, "notes": ["on this polar face the barrier is rough, as the potential's slope in the semiconductor's middle is followed in a straight line to the face", "every interface is clean and at 0 K; the search lets the outer 3 to 4 Å of each crystal mix, which for a reactive metal can take up most or all of the contact, as that may be only 11 Å thick", "the search is short and can miss the lowest arrangement, and the barriers have no image lowering or band bending", "the k-mesh is shifted to leave out the zone's centre, so states at a band's very edge aren't sampled; a negative barrier means that the Fermi level lies in the band, and its size is rough", "VASP supplied the band edges' small steps from the k-mesh to the true extrema, and the spin–orbit shift", "the search could add or remove outer atoms, so the element that meets the contact needn't be the one that usually ends this face"], "electron_barrier_eV": 0.84, "hole_barrier_eV": 2.06, "hse06_band_gap_eV": 2.91, "interface_energy_J_per_m2": 1.6, "values_are": "means over the cells", "cells_without_a_result": 0, "barrier_standard_error_eV": 0.19, "barrier_standard_error_is": "from the 0.27 eV by which such a contact's cells usually scatter", "chemical_potentials_against_the_elements_eV": {"Si": -0.26, "C": -0.45, "Ni": -0.53}, "cells": [{"contact_face": "(100)", "contact_strains_percent": [2.8, -1.1], "area_angstrom2": 73.8, "formula": "C72Ni31Si131", "electron_barrier_eV": 0.69, "hole_barrier_eV": 2.22, "interface_energy_J_per_m2": 1.68, "rough_electron_barrier_at_the_opposite_face_eV": 1.23, "k_mesh": [6, 2, 1], "largest_force_eV_per_angstrom": 0.085, "relaxation_settled": true, "thickest_mixed_layer_angstrom": 0.0, "contact_atoms": 81, "contact_atoms_over_3.6_angstrom_from_the_semiconductors": 50, "structure_from_the_learned_potential": {"lattice_angstrom": [[0.0, 5.329, 0.0], [-13.845, -2.664, 0.0], [0.142, -0.159, 36.337]], "species": ["Ni", "Ni", "Ni", "Ni", "Ni", "Si", "Si", "Si", "Si", "Si", "Si", "Si", "Si", "Si", "Si", "Ni", "Ni", "Ni", "Ni", "Ni", "Ni", "Si", "Si", "Si", "Si", "Si", "Si", "Si", "Si", "Si", "C", "C", "C", "C", "C", "C", "C", "C", "C", "Si", "Si", "Si", "Si", "Si", "Si", "Si", "Si", "Si", "C", "C", "C", "C", "C", "C", "C", "C", "C", "Si", "Si", "Si", "Si", "Si", "Si", "Si", "Si", "Si", "C", "C", "C", "C", "C", "C", "C", "C", "C", "Si", "Si", "Si", "Si", "Si", "Si", "Si", "Si", "Si", "C", "C", "C", "C", "C", "C", "C", "C", "C", "Si", "Si", "Si", "Si", "Si", "Si", "Si", "Si", "Si", "C", "C", "C", "C", "C", "C", "C", "C", "C", "Si", "Si", "Si", "Si", "Si", "Si", "Si", "Si", "Si", "C", "C", "C", "C", "C", "C", "C", "C", "C", "Si", "Si", "Si", "Si", "Si", "Si", "Si", "Si", "Si", "C", "C", "C", "C", "C", "C", "C", "C", "C", "Si", "Si", "Si", "Si", "Si", "Si", "Si", "Si", "Si", "C", "C", "C", "C", "C", "C", "C", "C", "C", "Si", "Si", "Si", "Si", "Si", "Si", "Si", "Si", "Si", "Ni", "Ni", "Ni", "Ni", "Ni", "Si", "Si", "Si", "Si", "Si", "Si", "Si", "Si", "Si", "Si", "Ni", "Ni", "Ni", "Ni", "Ni", "Si", "Si", "Si", "Si", "Si", "Si", "Si", "Si", "Si", "Si", "Ni", "Ni", "Ni", "Ni", "Ni", "Si", "Si", "Si", "Si", "Si", "Si", "Si", "Si", "Si", "Si", "Ni", "Ni", "Ni", "Ni", "Ni", "Si", "Si", "Si", "Si", "Si", "Si", "Si", "Si", "Si", "Si"], "cartesian_positions_angstrom": [[-2.304, 3.108, -13.875], [-10.52, 0.437, -13.845], [-13.357, -2.21, -13.812], [-5.005, 0.437, -13.774], [-7.776, 3.128, -13.761], [-11.914, 1.705, -12.527], [-0.946, 1.824, -12.516], [-0.99, 4.417, -12.503], [-9.192, 1.8, -12.429], [-3.576, 1.744, -12.434], [-6.334, 1.824, -12.406], [-11.9, -0.798, -12.434], [-3.62, 4.452, -12.419], [-9.169, -0.864, -12.391], [-6.375, -0.904, -12.306], [-13.308, -2.202, -11.282], [-13.458, 0.538, -11.182], [-7.748, 0.565, -11.136], [-10.687, 3.067, -11.146], [-4.862, 3.06, -11.097], [-2.203, 0.418, -11.019], [-5.976, 1.472, -9.809], [-8.983, 2.068, -9.802], [-11.871, 1.536, -9.794], [-4.537, -0.505, -9.751], [-3.104, 2.104, -9.742], [-1.53, 4.022, -9.735], [-0.499, 1.727, -9.728], [-8.161, -1.009, -9.631], [-10.565, -0.584, -9.617], [-12.267, 1.752, -7.919], [-6.16, 1.778, -7.913], [-9.211, 1.788, -7.897], [-4.587, -0.857, -7.883], [-0.065, 1.735, -7.879], [-1.508, 4.4, -7.871], [-3.113, 1.8, -7.855], [-7.696, -0.878, -7.815], [-10.796, -0.891, -7.79], [-13.82, 2.626, -7.28], [-3.054, 0.011, -7.254], [-4.635, 2.687, -7.257], [-6.15, 0.011, -7.246], [-12.343, -0.018, -7.253], [-7.679, 2.666, -7.237], [-10.756, 2.655, -7.24], [-9.235, 0.017, -7.21], [-1.566, 2.648, -7.191], [-12.329, -0.004, -5.355], [-9.233, 0.01, -5.325], [-10.764, 2.656, -5.347], [-6.149, 0.006, -5.35], [-7.687, 2.662, -5.345], [-3.065, 0.003, -5.356], [-4.626, 2.673, -5.359], [0.009, -0.01, -5.37], [-1.546, 2.658, -5.321], [-0.004, 1.765, -4.716], [-10.776, -0.889, -4.722], [-12.307, 1.77, -4.721], [-7.689, -0.886, -4.718], [-9.226, 1.781, -4.709], [-4.611, 4.445, -4.723], [-6.153, 1.779, -4.715], [-1.532, 4.441, -4.718], [-3.087, 1.777, -4.716], [0.0, 1.776, -2.831], [-10.768, -0.888, -2.831], [-12.307, 1.776, -2.831], [-7.692, -0.888, -2.831], [-9.23, 1.776, -2.831], [-4.615, 4.441, -2.831], [-6.153, 1.776, -2.831], [-1.538, 4.441, -2.831], [-3.077, 1.776, -2.831], [-1.538, 0.888, -2.204], [-12.307, -1.776, -2.204], [0.0, 3.553, -2.204], [-9.23, -1.776, -2.204], [-10.768, 0.888, -2.204], [-6.153, 3.553, -2.204], [-7.692, 0.888, -2.204], [-3.077, 3.553, -2.204], [-4.615, 0.888, -2.204], [-1.538, 0.888, -0.317], [-12.307, -1.776, -0.317], [0.0, 3.553, -0.317], [-9.23, -1.776, -0.317], [-10.768, 0.888, -0.317], [-6.153, 3.553, -0.317], [-7.692, 0.888, -0.317], [-3.077, 3.553, -0.317], [-4.615, 0.888, -0.317], [-12.307, 0.0, 0.314], [-9.23, 0.0, 0.314], [-10.768, 2.664, 0.314], [-6.153, 0.0, 0.314], [-7.692, 2.664, 0.314], [-3.077, 0.0, 0.314], [-4.615, 2.664, 0.314], [0.0, 0.0, 0.314], [-1.538, 2.664, 0.314], [-12.307, 0.0, 2.206], [-9.23, 0.0, 2.206], [-10.768, 2.664, 2.206], [-6.153, 0.0, 2.206], [-7.692, 2.664, 2.206], [-3.077, 0.0, 2.206], [-4.615, 2.664, 2.206], [0.0, 0.0, 2.206], [-1.538, 2.664, 2.206], [-1.538, 0.888, 2.831], [-12.307, -1.776, 2.831], [0.0, 3.553, 2.831], [-9.23, -1.776, 2.831], [-10.768, 0.888, 2.831], [-6.153, 3.553, 2.831], [-7.692, 0.888, 2.831], [-3.077, 3.553, 2.831], [-4.615, 0.888, 2.831], [-1.54, 0.887, 4.733], [-12.313, -1.774, 4.728], [0.002, 3.552, 4.733], [-9.234, -1.775, 4.718], [-10.77, 0.891, 4.727], [-6.15, 3.553, 4.718], [-7.692, 0.887, 4.726], [-3.071, 3.555, 4.727], [-4.613, 0.892, 4.727], [-0.006, 1.775, 5.354], [-10.773, -0.889, 5.339], [-12.306, 1.781, 5.348], [-7.692, -0.897, 5.332], [-9.229, 1.781, 5.338], [-4.611, 4.44, 5.338], [-6.154, 1.781, 5.338], [-1.532, 4.439, 5.354], [-3.077, 1.782, 5.347], [-4.608, 4.442, 7.234], [-10.776, -0.886, 7.235], [-6.155, 1.782, 7.237], [-7.692, -0.911, 7.225], [-9.226, 1.782, 7.236], [-3.084, 1.788, 7.251], [-12.298, 1.788, 7.255], [-0.014, 1.774, 7.269], [-1.523, 4.438, 7.269], [-6.158, 0.001, 7.814], [-9.227, 0.001, 7.814], [-3.071, 0.011, 7.845], [-12.313, 0.01, 7.851], [-7.691, 2.644, 7.876], [-10.754, 2.672, 7.873], [-1.557, 2.662, 7.89], [-4.627, 2.672, 7.874], [-13.826, 2.664, 7.892], [-6.177, -0.014, 9.686], [-9.213, -0.016, 9.688], [-3.071, 0.013, 9.73], [-12.32, 0.015, 9.741], [-10.738, 2.683, 9.795], [-4.645, 2.682, 9.798], [-7.695, 2.587, 9.819], [-1.561, 2.642, 9.838], [-13.833, 2.649, 9.848], [-7.694, -0.904, 10.245], [-1.565, 4.46, 10.345], [-4.626, -0.851, 10.364], [-10.765, -0.853, 10.37], [-13.829, -0.864, 10.366], [-12.198, 1.741, 10.453], [-3.192, 1.732, 10.466], [-9.276, 1.702, 10.46], [-6.105, 1.702, 10.46], [-7.663, 2.982, 11.949], [-1.963, 2.962, 11.988], [-13.352, -2.364, 12.004], [-10.442, 0.339, 12.247], [-4.864, 0.339, 12.247], [-11.854, -1.074, 13.189], [-11.93, 1.661, 13.201], [-3.447, 4.261, 13.191], [-3.381, 1.661, 13.208], [-6.314, 1.667, 13.234], [-6.297, -1.04, 13.225], [-8.999, 1.666, 13.243], [-9.01, -1.036, 13.233], [-0.723, 1.628, 13.316], [-0.743, 4.284, 13.317], [-4.861, 2.955, 14.593], [-10.446, 2.953, 14.596], [-13.195, 0.276, 14.655], [-2.106, 0.277, 14.656], [-7.651, 0.294, 14.639], [-3.502, 1.616, 15.916], [-0.729, 4.277, 15.946], [-9.053, 1.625, 15.91], [-6.256, -1.044, 15.899], [-11.797, -1.05, 15.916], [-6.254, 1.627, 15.91], [-3.506, 4.28, 15.913], [-11.802, 1.616, 15.919], [-9.05, -1.043, 15.9], [-0.729, 1.612, 15.947], [-7.655, 2.96, 17.234], [-4.888, 0.284, 17.253], [-13.18, -2.379, 17.266], [-10.414, 0.284, 17.26], [-2.123, 2.949, 17.263], [-3.511, 4.28, 18.572], [-0.726, 1.618, 18.576], [-9.024, -1.042, 18.577], [-6.275, 1.621, 18.565], [-11.794, 1.616, 18.573], [-6.276, -1.044, 18.573], [-3.512, 1.617, 18.571], [-11.796, -1.046, 18.578], [-9.025, 1.621, 18.573], [-0.73, 4.28, 18.577], [-7.635, 0.292, 19.909], [-4.908, 2.949, 19.897], [-13.182, 0.288, 19.909], [-10.407, 2.95, 19.909], [-2.121, 0.286, 19.894], [-3.529, 1.605, 21.212], [-0.741, 4.285, 21.216], [-8.999, 1.635, 21.24], [-6.261, -1.04, 21.269], [-11.798, -1.053, 21.235], [-6.261, 1.618, 21.266], [-3.532, 4.287, 21.213], [-11.802, 1.622, 21.228], [-9.002, -1.053, 21.239], [-0.738, 1.623, 21.209]]}, "structure_relaxed_in_r2scan": {"lattice_angstrom": [[0.0, 5.329, 0.0], [-13.845, -2.664, 0.0], [0.108, -0.146, 36.342]], "species": ["Ni", "Ni", "Ni", "Ni", "Ni", "Si", "Si", "Si", "Si", "Si", "Si", "Si", "Si", "Si", "Si", "Ni", "Ni", "Ni", "Ni", "Ni", "Ni", "Si", "Si", "Si", "Si", "Si", "Si", "Si", "Si", "Si", "C", "C", "C", "C", "C", "C", "C", "C", "C", "Si", "Si", "Si", "Si", "Si", "Si", "Si", "Si", "Si", "C", "C", "C", "C", "C", "C", "C", "C", "C", "Si", "Si", "Si", "Si", "Si", "Si", "Si", "Si", "Si", "C", "C", "C", "C", "C", "C", "C", "C", "C", "Si", "Si", "Si", "Si", "Si", "Si", "Si", "Si", "Si", "C", "C", "C", "C", "C", "C", "C", "C", "C", "Si", "Si", "Si", "Si", "Si", "Si", "Si", "Si", "Si", "C", "C", "C", "C", "C", "C", "C", "C", "C", "Si", "Si", "Si", "Si", "Si", "Si", "Si", "Si", "Si", "C", "C", "C", "C", "C", "C", "C", "C", "C", "Si", "Si", "Si", "Si", "Si", "Si", "Si", "Si", "Si", "C", "C", "C", "C", "C", "C", "C", "C", "C", "Si", "Si", "Si", "Si", "Si", "Si", "Si", "Si", "Si", "C", "C", "C", "C", "C", "C", "C", "C", "C", "Si", "Si", "Si", "Si", "Si", "Si", "Si", "Si", "Si", "Ni", "Ni", "Ni", "Ni", "Ni", "Si", "Si", "Si", "Si", "Si", "Si", "Si", "Si", "Si", "Si", "Ni", "Ni", "Ni", "Ni", "Ni", "Si", "Si", "Si", "Si", "Si", "Si", "Si", "Si", "Si", "Si", "Ni", "Ni", "Ni", "Ni", "Ni", "Si", "Si", "Si", "Si", "Si", "Si", "Si", "Si", "Si", "Si", "Ni", "Ni", "Ni", "Ni", "Ni", "Si", "Si", "Si", "Si", "Si", "Si", "Si", "Si", "Si", "Si"], "cartesian_positions_angstrom": [[-2.28, 3.104, -13.892], [-10.503, 0.422, -13.853], [-13.31, -2.225, -13.837], [-4.943, 0.428, -13.762], [-7.756, 3.126, -13.748], [-11.883, 1.695, -12.524], [-0.882, 1.843, -12.541], [-0.94, 4.402, -12.537], [-9.186, 1.792, -12.419], [-3.515, 1.735, -12.42], [-6.306, 1.822, -12.398], [-11.879, -0.811, -12.445], [-3.559, 4.45, -12.389], [-9.15, -0.866, -12.381], [-6.345, -0.906, -12.322], [-13.294, -2.212, -11.277], [-13.42, 0.56, -11.184], [-7.728, 0.571, -11.142], [-10.675, 3.043, -11.14], [-4.819, 3.035, -11.088], [-2.085, 0.424, -11.067], [-6.014, 1.494, -9.808], [-8.974, 2.072, -9.794], [-11.842, 1.525, -9.783], [-4.708, -0.547, -9.733], [-3.066, 2.049, -9.768], [-1.483, 4.01, -9.762], [-0.474, 1.759, -9.724], [-8.216, -0.977, -9.624], [-10.583, -0.599, -9.62], [-12.266, 1.755, -7.916], [-6.166, 1.786, -7.902], [-9.211, 1.791, -7.886], [-4.615, -0.864, -7.877], [-0.062, 1.743, -7.878], [-1.512, 4.396, -7.887], [-3.113, 1.794, -7.868], [-7.708, -0.872, -7.804], [-10.804, -0.893, -7.782], [-13.824, 2.63, -7.288], [-3.065, 0.007, -7.277], [-4.637, 2.677, -7.261], [-6.168, 0.022, -7.235], [-12.343, -0.013, -7.248], [-7.687, 2.674, -7.231], [-10.756, 2.659, -7.238], [-9.244, 0.018, -7.205], [-1.569, 2.649, -7.197], [-12.331, -0.002, -5.348], [-9.238, 0.013, -5.32], [-10.767, 2.657, -5.341], [-6.152, 0.008, -5.341], [-7.69, 2.665, -5.336], [-3.068, 0.0, -5.367], [-4.626, 2.671, -5.356], [0.007, -0.009, -5.371], [-1.548, 2.659, -5.324], [-0.005, 1.766, -4.721], [-10.779, -0.888, -4.724], [-12.31, 1.772, -4.723], [-7.693, -0.883, -4.719], [-9.23, 1.781, -4.71], [-4.614, 4.444, -4.727], [-6.156, 1.782, -4.716], [-1.534, 4.443, -4.725], [-3.088, 1.774, -4.723], [0.0, 1.776, -2.831], [-10.768, -0.888, -2.831], [-12.307, 1.776, -2.831], [-7.692, -0.888, -2.831], [-9.23, 1.776, -2.831], [-4.615, 4.441, -2.831], [-6.153, 1.776, -2.831], [-1.538, 4.441, -2.831], [-3.077, 1.776, -2.831], [-1.538, 0.888, -2.204], [-12.307, -1.776, -2.204], [0.0, 3.553, -2.204], [-9.23, -1.776, -2.204], [-10.768, 0.888, -2.204], [-6.153, 3.553, -2.204], [-7.692, 0.888, -2.204], [-3.077, 3.553, -2.204], [-4.615, 0.888, -2.204], [-1.538, 0.888, -0.317], [-12.307, -1.776, -0.317], [0.0, 3.553, -0.317], [-9.23, -1.776, -0.317], [-10.768, 0.888, -0.317], [-6.153, 3.553, -0.317], [-7.692, 0.888, -0.317], [-3.077, 3.553, -0.317], [-4.615, 0.888, -0.317], [-12.307, 0.0, 0.314], [-9.23, 0.0, 0.314], [-10.768, 2.664, 0.314], [-6.153, 0.0, 0.314], [-7.692, 2.664, 0.314], [-3.077, 0.0, 0.314], [-4.615, 2.664, 0.314], [0.0, 0.0, 0.314], [-1.538, 2.664, 0.314], [-12.307, 0.0, 2.206], [-9.23, 0.0, 2.206], [-10.768, 2.664, 2.206], [-6.153, 0.0, 2.206], [-7.692, 2.664, 2.206], [-3.077, 0.0, 2.206], [-4.615, 2.664, 2.206], [0.0, 0.0, 2.206], [-1.538, 2.664, 2.206], [-1.538, 0.888, 2.831], [-12.307, -1.776, 2.831], [0.0, 3.553, 2.831], [-9.23, -1.776, 2.831], [-10.768, 0.888, 2.831], [-6.153, 3.553, 2.831], [-7.692, 0.888, 2.831], [-3.077, 3.553, 2.831], [-4.615, 0.888, 2.831], [-1.541, 0.885, 4.728], [-12.311, -1.776, 4.723], [0.004, 3.549, 4.728], [-9.234, -1.778, 4.712], [-10.768, 0.889, 4.723], [-6.148, 3.551, 4.712], [-7.691, 0.886, 4.722], [-3.071, 3.553, 4.723], [-4.614, 0.889, 4.723], [-0.006, 1.772, 5.354], [-10.771, -0.89, 5.34], [-12.304, 1.78, 5.349], [-7.691, -0.901, 5.33], [-9.228, 1.78, 5.342], [-4.611, 4.439, 5.34], [-6.154, 1.78, 5.342], [-1.53, 4.436, 5.353], [-3.077, 1.78, 5.349], [-4.609, 4.442, 7.228], [-10.771, -0.887, 7.228], [-6.153, 1.781, 7.233], [-7.69, -0.913, 7.21], [-9.227, 1.782, 7.233], [-3.082, 1.785, 7.245], [-12.298, 1.785, 7.245], [-0.009, 1.772, 7.26], [-1.526, 4.434, 7.259], [-6.162, -0.001, 7.822], [-9.219, -0.001, 7.821], [-3.07, 0.008, 7.854], [-12.309, 0.009, 7.857], [-7.69, 2.644, 7.878], [-10.756, 2.672, 7.879], [-1.553, 2.658, 7.892], [-4.623, 2.672, 7.879], [-13.828, 2.659, 7.89], [-6.173, -0.019, 9.686], [-9.206, -0.018, 9.686], [-3.07, 0.006, 9.73], [-12.308, 0.008, 9.734], [-10.741, 2.684, 9.786], [-4.636, 2.681, 9.787], [-7.69, 2.598, 9.819], [-1.549, 2.633, 9.833], [-13.83, 2.636, 9.828], [-7.689, -0.891, 10.282], [-1.57, 4.454, 10.376], [-4.625, -0.857, 10.383], [-10.755, -0.854, 10.388], [-13.807, -0.875, 10.382], [-12.202, 1.74, 10.459], [-3.179, 1.733, 10.465], [-9.279, 1.703, 10.457], [-6.097, 1.701, 10.462], [-7.67, 2.971, 11.985], [-2.001, 2.964, 12.035], [-13.352, -2.365, 12.038], [-10.447, 0.338, 12.244], [-4.873, 0.345, 12.237], [-11.878, -1.054, 13.201], [-11.916, 1.667, 13.223], [-3.454, 4.284, 13.209], [-3.417, 1.663, 13.245], [-6.303, 1.663, 13.247], [-6.307, -1.027, 13.247], [-9.018, 1.653, 13.259], [-9.008, -1.021, 13.255], [-0.738, 1.632, 13.33], [-0.752, 4.286, 13.334], [-4.872, 2.979, 14.59], [-10.458, 2.976, 14.584], [-13.192, 0.284, 14.679], [-2.126, 0.283, 14.682], [-7.65, 0.299, 14.657], [-3.525, 1.63, 15.939], [-0.736, 4.287, 15.973], [-9.063, 1.639, 15.924], [-6.25, -1.025, 15.927], [-11.793, -1.035, 15.943], [-6.255, 1.636, 15.931], [-3.526, 4.294, 15.942], [-11.795, 1.628, 15.941], [-9.067, -1.031, 15.915], [-0.741, 1.622, 15.972], [-7.665, 2.978, 17.237], [-4.898, 0.3, 17.297], [-13.178, -2.368, 17.283], [-10.408, 0.299, 17.294], [-2.146, 2.959, 17.281], [-3.526, 4.29, 18.6], [-0.74, 1.626, 18.586], [-9.018, -1.026, 18.605], [-6.295, 1.634, 18.59], [-11.795, 1.626, 18.597], [-6.29, -1.032, 18.595], [-3.523, 1.629, 18.602], [-11.79, -1.036, 18.596], [-9.014, 1.629, 18.596], [-0.731, 4.287, 18.583], [-7.631, 0.304, 19.942], [-4.938, 2.958, 19.912], [-13.195, 0.294, 19.904], [-10.397, 2.956, 19.912], [-2.122, 0.288, 19.899], [-3.535, 1.614, 21.21], [-0.74, 4.291, 21.208], [-9.006, 1.645, 21.26], [-6.26, -1.026, 21.3], [-11.798, -1.047, 21.226], [-6.26, 1.625, 21.301], [-3.538, 4.294, 21.212], [-11.797, 1.625, 21.218], [-9.004, -1.051, 21.25], [-0.738, 1.626, 21.204]]}}, {"contact_face": "(100)", "contact_strains_percent": [-1.1, -4.8], "area_angstrom2": 41.0, "formula": "C45Ni13Si73", "electron_barrier_eV": 1.0, "hole_barrier_eV": 1.91, "interface_energy_J_per_m2": 1.53, "rough_electron_barrier_at_the_opposite_face_eV": 1.03, "k_mesh": [6, 4, 1], "largest_force_eV_per_angstrom": 0.085, "relaxation_settled": true, "thickest_mixed_layer_angstrom": 0.0, "contact_atoms": 41, "contact_atoms_over_3.6_angstrom_from_the_semiconductors": 27, "structure_from_the_learned_potential": {"lattice_angstrom": [[0.0, 5.329, 0.0], [-7.692, -2.664, 0.0], [3.477, 3.527, 35.941]], "species": ["Si", "Si", "Si", "Si", "Si", "Si", "Ni", "Ni", "Ni", "Si", "Si", "Si", "Si", "Si", "C", "C", "C", "C", "C", "Si", "Si", "Si", "Si", "Si", "C", "C", "C", "C", "C", "Si", "Si", "Si", "Si", "Si", "C", "C", "C", "C", "C", "Si", "Si", "Si", "Si", "Si", "C", "C", "C", "C", "C", "Si", "Si", "Si", "Si", "Si", "C", "C", "C", "C", "C", "Si", "Si", "Si", "Si", "Si", "C", "C", "C", "C", "C", "Si", "Si", "Si", "Si", "Si", "C", "C", "C", "C", "C", "Si", "Si", "Si", "Si", "Si", "C", "C", "C", "C", "C", "Si", "Si", "Si", "Si", "Si", "C", "C", "C", "C", "C", "Si", "Si", "Si", "Si", "Si", "Si", "Si", "Si", "Si", "Ni", "Si", "Ni", "Ni", "Ni", "Si", "Si", "Si", "Si", "Si", "Si", "Ni", "Ni", "Ni", "Si", "Si", "Si", "Si", "Si", "Si", "Ni", "Ni", "Ni"], "cartesian_positions_angstrom": [[-7.135, 0.81, -14.986], [-7.099, -1.816, -14.956], [-1.946, 0.876, -14.939], [-1.979, 3.517, -14.948], [-4.546, 0.81, -14.935], [-4.543, 3.517, -14.852], [-5.885, 2.082, -13.641], [-3.203, -0.437, -13.58], [-0.678, 2.215, -13.468], [-4.277, 1.184, -12.296], [-6.807, -1.788, -12.29], [-2.827, 3.137, -12.244], [-1.621, 0.564, -12.203], [-7.672, 1.23, -12.198], [-6.213, -1.743, -10.461], [-4.597, 0.906, -10.426], [-3.022, 3.508, -10.378], [-7.664, 0.907, -10.345], [-1.577, 0.855, -10.328], [-4.612, -0.89, -9.869], [-6.134, 1.798, -9.778], [-0.028, 1.788, -9.746], [-1.529, 4.422, -9.705], [-3.081, 1.759, -9.703], [-4.618, -0.892, -7.938], [-6.144, 1.789, -7.889], [-0.007, 1.777, -7.868], [-3.081, 1.77, -7.838], [-1.538, 4.431, -7.838], [-6.147, 0.002, -7.26], [-4.617, 2.675, -7.241], [-3.088, -0.011, -7.235], [-7.687, -2.665, -7.23], [-1.541, 2.657, -7.211], [-6.15, 0.002, -5.36], [-3.084, -0.005, -5.345], [-4.618, 2.671, -5.349], [0.001, -0.001, -5.342], [-1.538, 2.66, -5.33], [0.005, 1.776, -4.717], [-4.618, -0.887, -4.717], [-6.152, 1.776, -4.72], [-1.54, 4.44, -4.716], [-3.081, 1.774, -4.718], [0.0, 1.776, -2.831], [-4.615, -0.888, -2.831], [-6.153, 1.776, -2.831], [-1.538, 4.441, -2.831], [-3.077, 1.776, -2.831], [-1.538, 0.888, -2.204], [-6.153, -1.776, -2.204], [0.0, 3.553, -2.204], [-3.077, 3.553, -2.204], [-4.615, 0.888, -2.204], [-1.538, 0.888, -0.317], [-6.153, -1.776, -0.317], [0.0, 3.553, -0.317], [-3.077, 3.553, -0.317], [-4.615, 0.888, -0.317], [-6.153, 0.0, 0.314], [-3.077, 0.0, 0.314], [-4.615, 2.664, 0.314], [0.0, 0.0, 0.314], [-1.538, 2.664, 0.314], [-6.153, 0.0, 2.206], [-3.077, 0.0, 2.206], [-4.615, 2.664, 2.206], [0.0, 0.0, 2.206], [-1.538, 2.664, 2.206], [-1.538, 0.888, 2.831], [-6.153, -1.776, 2.831], [0.0, 3.553, 2.831], [-3.077, 3.553, 2.831], [-4.615, 0.888, 2.831], [-1.537, 0.889, 4.724], [-6.155, -1.776, 4.724], [0.0, 3.553, 4.722], [-3.077, 3.555, 4.722], [-4.615, 0.89, 4.722], [0.0, 1.778, 5.35], [-4.618, -0.886, 5.344], [-6.154, 1.774, 5.347], [-1.537, 4.441, 5.347], [-3.076, 1.778, 5.344], [-3.076, 1.779, 7.237], [-4.62, -0.885, 7.237], [-1.533, 4.441, 7.242], [-6.156, 1.774, 7.243], [-7.691, -0.883, 7.249], [-3.078, -0.002, 7.85], [-4.619, 2.667, 7.852], [-7.687, 2.673, 7.866], [-1.539, 2.665, 7.87], [-6.152, 0.0, 7.883], [-3.071, -0.012, 9.741], [-4.626, 2.657, 9.745], [-7.68, -2.655, 9.772], [-1.552, 2.662, 9.789], [-6.149, -0.006, 9.816], [-3.113, 1.754, 10.358], [-1.519, 4.451, 10.367], [-6.151, 1.781, 10.404], [-4.588, -0.925, 10.414], [-0.013, 1.774, 10.448], [-3.316, 1.451, 12.689], [-1.423, 4.679, 12.694], [-6.072, 1.895, 12.757], [-3.912, -1.106, 12.77], [-6.173, -1.03, 12.85], [-0.778, 1.816, 12.797], [-2.338, 3.044, 14.032], [-4.839, 0.514, 14.132], [-7.588, -2.425, 14.173], [-6.205, -0.948, 15.304], [-3.64, -0.941, 15.469], [-1.071, 1.697, 15.493], [-6.207, 1.698, 15.497], [-3.602, 1.75, 15.512], [-1.106, 4.313, 15.529], [-4.928, 3.074, 16.84], [-2.353, 0.365, 16.885], [-7.477, 0.34, 16.862], [-1.062, 4.362, 18.246], [-6.203, -0.959, 18.234], [-3.642, 1.71, 18.21], [-3.642, -0.96, 18.244], [-1.062, 1.688, 18.26], [-6.202, 1.713, 18.216], [-4.921, 0.391, 19.58], [-2.355, 3.018, 19.585], [-7.474, -2.292, 19.62]]}, "structure_relaxed_in_r2scan": {"lattice_angstrom": [[0.0, 5.329, 0.0], [-7.692, -2.664, 0.0], [3.472, 3.538, 35.977]], "species": ["Si", "Si", "Si", "Si", "Si", "Si", "Ni", "Ni", "Ni", "Si", "Si", "Si", "Si", "Si", "C", "C", "C", "C", "C", "Si", "Si", "Si", "Si", "Si", "C", "C", "C", "C", "C", "Si", "Si", "Si", "Si", "Si", "C", "C", "C", "C", "C", "Si", "Si", "Si", "Si", "Si", "C", "C", "C", "C", "C", "Si", "Si", "Si", "Si", "Si", "C", "C", "C", "C", "C", "Si", "Si", "Si", "Si", "Si", "C", "C", "C", "C", "C", "Si", "Si", "Si", "Si", "Si", "C", "C", "C", "C", "C", "Si", "Si", "Si", "Si", "Si", "C", "C", "C", "C", "C", "Si", "Si", "Si", "Si", "Si", "C", "C", "C", "C", "C", "Si", "Si", "Si", "Si", "Si", "Si", "Si", "Si", "Si", "Ni", "Si", "Ni", "Ni", "Ni", "Si", "Si", "Si", "Si", "Si", "Si", "Ni", "Ni", "Ni", "Si", "Si", "Si", "Si", "Si", "Si", "Ni", "Ni", "Ni"], "cartesian_positions_angstrom": [[-7.143, 0.798, -14.999], [-7.115, -1.82, -14.952], [-1.946, 0.86, -14.918], [-1.982, 3.499, -14.935], [-4.557, 0.79, -14.932], [-4.559, 3.505, -14.859], [-5.903, 2.063, -13.633], [-3.206, -0.444, -13.574], [-0.673, 2.216, -13.465], [-4.288, 1.171, -12.29], [-6.783, -1.789, -12.287], [-2.811, 3.127, -12.25], [-1.629, 0.593, -12.214], [-7.687, 1.256, -12.207], [-6.208, -1.745, -10.448], [-4.599, 0.909, -10.415], [-3.023, 3.51, -10.376], [-7.666, 0.915, -10.344], [-1.574, 0.863, -10.325], [-4.608, -0.888, -9.869], [-6.136, 1.796, -9.778], [-0.025, 1.795, -9.753], [-1.531, 4.431, -9.708], [-3.081, 1.763, -9.708], [-4.616, -0.892, -7.929], [-6.143, 1.791, -7.881], [-0.006, 1.781, -7.867], [-3.08, 1.773, -7.835], [-1.536, 4.434, -7.835], [-6.145, 0.004, -7.265], [-4.615, 2.675, -7.243], [-3.086, -0.008, -7.24], [-7.686, -2.662, -7.236], [-1.539, 2.66, -7.217], [-6.148, 0.001, -5.358], [-3.082, -0.004, -5.343], [-4.615, 2.67, -5.345], [0.003, 0.0, -5.342], [-1.536, 2.661, -5.331], [0.005, 1.776, -4.72], [-4.616, -0.888, -4.719], [-6.151, 1.777, -4.723], [-1.538, 4.44, -4.719], [-3.079, 1.775, -4.72], [0.0, 1.776, -2.831], [-4.615, -0.888, -2.831], [-6.153, 1.776, -2.831], [-1.538, 4.441, -2.831], [-3.077, 1.776, -2.831], [-1.538, 0.888, -2.204], [-6.153, -1.776, -2.204], [0.0, 3.553, -2.204], [-3.077, 3.553, -2.204], [-4.615, 0.888, -2.204], [-1.538, 0.888, -0.317], [-6.153, -1.776, -0.317], [0.0, 3.553, -0.317], [-3.077, 3.553, -0.317], [-4.615, 0.888, -0.317], [-6.153, 0.0, 0.314], [-3.077, 0.0, 0.314], [-4.615, 2.664, 0.314], [0.0, 0.0, 0.314], [-1.538, 2.664, 0.314], [-6.153, 0.0, 2.206], [-3.077, 0.0, 2.206], [-4.615, 2.664, 2.206], [0.0, 0.0, 2.206], [-1.538, 2.664, 2.206], [-1.538, 0.888, 2.831], [-6.153, -1.776, 2.831], [0.0, 3.553, 2.831], [-3.077, 3.553, 2.831], [-4.615, 0.888, 2.831], [-1.536, 0.891, 4.719], [-6.152, -1.776, 4.719], [0.003, 3.553, 4.715], [-3.075, 3.557, 4.717], [-4.612, 0.89, 4.716], [0.003, 1.78, 5.35], [-4.615, -0.884, 5.344], [-6.151, 1.774, 5.346], [-1.532, 4.442, 5.345], [-3.074, 1.781, 5.344], [-3.072, 1.782, 7.227], [-4.614, -0.884, 7.228], [-1.527, 4.441, 7.23], [-6.15, 1.772, 7.233], [-7.686, -0.883, 7.241], [-3.07, 0.0, 7.847], [-4.616, 2.668, 7.855], [-7.68, 2.671, 7.867], [-1.535, 2.666, 7.872], [-6.147, -0.003, 7.884], [-3.061, -0.011, 9.723], [-4.621, 2.656, 9.732], [-7.671, -2.662, 9.756], [-1.541, 2.66, 9.781], [-6.139, -0.014, 9.81], [-3.108, 1.754, 10.363], [-1.513, 4.452, 10.366], [-6.145, 1.774, 10.412], [-4.571, -0.926, 10.413], [-0.001, 1.762, 10.454], [-3.33, 1.475, 12.699], [-1.456, 4.698, 12.694], [-6.054, 1.918, 12.762], [-3.92, -1.091, 12.766], [-6.181, -1.05, 12.831], [-0.797, 1.793, 12.802], [-2.342, 3.043, 14.066], [-4.843, 0.519, 14.151], [-7.606, -2.442, 14.185], [-6.216, -0.954, 15.308], [-3.653, -0.942, 15.473], [-1.078, 1.69, 15.501], [-6.221, 1.688, 15.498], [-3.611, 1.748, 15.526], [-1.112, 4.303, 15.544], [-4.944, 3.076, 16.863], [-2.356, 0.354, 16.901], [-7.484, 0.33, 16.886], [-1.067, 4.354, 18.266], [-6.214, -0.961, 18.263], [-3.654, 1.7, 18.219], [-3.659, -0.948, 18.257], [-1.066, 1.676, 18.275], [-6.217, 1.713, 18.23], [-4.937, 0.398, 19.609], [-2.371, 3.008, 19.594], [-7.486, -2.297, 19.661]]}}], "notes_on_the_results": {"notes": ["the chemical potentials given are in the middle of the range that the two crystals allow; the search could add or remove atoms at those, as if from a reservoir, and the interface energy includes what that gained; had the two crystals been their only source, with pure elements left over, the same cells would give about 1.7 J/m², or less if those elements reacted in turn"]}, "run_times": ["structure search with the learned potential PET-MAD, 4 runs (112 to 234 atoms): 732 to 1,787 s each on 16 vCPUs (AMD EPYC).", "r²SCAN relaxation in our DFT code, 2 runs (131 to 234 atoms): 81 to 414 s each on 16 vCPUs (AMD EPYC, Intel Xeon).", "r²SCAN single point in our DFT code (234 atoms): 1,236 s on 16 vCPUs (Intel Xeon).", "r²SCAN single point in our DFT code (131 atoms): 200 s on 16 vCPUs (Intel Xeon)."]}